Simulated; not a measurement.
{"material": "amorphous TiO₂", "defect": "Y in place of Ti", "method": "These results are calculated by density functional theory, in the hybrid HSE06 unless a key names another functional. The film is modelled by 6 periodic cells, with no surface, which were chosen from 8 for a low energy and a wide gap. First the learned potential PET-MAD-S 1.6 quenched them from the melt at about 50 K/ps, with springs to keep hot anions from pairing. r²SCAN then aged each by keeping whichever of over 100 local disturbances lowered it, and r²SCAN+rVV10 relaxed it to zero stress. Plain r²SCAN then relaxed its atoms once more. Each site is a random Ti atom of a cell. The film only relaxes about the defect, and isn't melted or annealed with it, so an impurity that was there during growth may be bonded otherwise. Our plane-wave PAW DFT code relaxed each charge at fixed volume and spin, first in r²SCAN (500 eV) from distorted starts and from the neighbouring charges' structures, and then in HSE06 (450 eV) from the best of those, at Γ. Spin–orbit coupling and zero-point motion are left out. Charged cells have Kumagai and Oba's correction, and vertical levels that of Gake et al., both in our own code, with the film's dielectric constants from perturbation theory in r²SCAN, at Γ in one to three of its cells.", "known_error": "In our tests, mostly on vacancies, H and main-group guests in oxides and nitrides, a site's thermodynamic level in HSE06 moved by 0.05 eV in VASP at the same structures (root mean square), by 0.2 in a cell four times as large, and by 0.2 with 60% more starts, which moved a mean of six sites by 0.1. Most hardly moved, and a few by 1 eV or more. Those starts moved HSE06's vertical levels by 0.4 eV, and formation energies in both HSE06 and r²SCAN by 0.2, apart from two sites in Si₃N₄. Where we compared them, HSE06's gaps of such cells lay from about 1.5 eV under measured ones (SiO₂ and AlN) to about 1 over (Nb₂O₅), so whether a level near an edge is in a real film's gap isn't settled.", "check_against_measurements": "In HSE06, eleven vertical levels in amorphous oxides were 0.9 eV from measured absorption, photoemission and detrapping energies (root mean square), which misses our bar of 0.6, though an absorption also has the attraction that these leave out. The error in a change was 1.2 eV, against 2.1 for predicting none. HSE06's thermodynamic levels in two silicate glasses failed against redox potentials in melts: under 80% of pairs were in order, and changes were worse than predicting none. A melt compensates each charge and these cells don't, and the errors follow the defect's charge, by about 1 eV for each unit.", "definitions": "A level is the Fermi level at which two relaxed charges are equal in energy, whatever barrier lies between them. A vertical level keeps the atoms of its first charge, and has no attraction between electron and hole. Each method's edges are its own highest filled and lowest empty levels of the same cell with nothing added. They can be tail states, and they and the film's own traps can lie on the miscoordinated atoms that a fast quench leaves. U is the level at which a charge gains an electron less that at which it loses one. It is given only at sites where every carrier is on or beside the defect, and the spin on the Y changes in both steps with no bond between anions made or broken, so its mean needn't be the difference of the mean levels. A carrier counts as spread if under about half of it lies in a sphere of 15 atoms' volume. So small a cell can't hold a shallow, hydrogen-like state. A state with no unpaired electron is spin-restricted. Each method has its own state of each charge, which is the lowest that it found, except that one with a spread carrier has to be 0.7 eV lower to count, and one with a carrier trapped elsewhere 0.5 eV. Charges that weren't tried can be lower, as the film itself can trap further carriers. A bond is any contact within 0.45 Å of the covalent radii's sum that no third atom bridges at over 80°. Formation energies have the Fermi level at the method's own valence edge, and exchange atoms with hcp Y and ω-Ti. They leave out what the glass itself gained, where undoing the defect shows a gain. If the Y held all the change, its formal valence would be the charge plus 4. An atom's spin or share is that in its Voronoi cell.", "charges_tried": ["0", "−1"], "site": "2 of 6", "place_angstrom": [10.45, 1.89, 5.76], "bonds_of_the_Ti_that_was_there_in_r2scan": "O at 1.79, O at 1.82, O at 1.91, O at 1.91, O at 2.19, O at 2.68 Å", "the_host_cells_atoms_by_number_of_bonds_in_r2scan": {"O": {"2": 16, "3": 46, "4": 10}, "Ti": {"5": 8, "6": 26, "7": 2}}, "structure_before_relaxing_made_from_the_r2scan_host": {"lattice_angstrom": [[10.793, -0.065, -0.27], [-0.067, 10.968, -0.284], [-0.276, -0.288, 10.715]], "positions_angstrom": {"O1": [7.68, 6.9, 1.8], "O2": [7.91, 8.21, 5.47], "O3": [10.62, 1.47, -0.19], "O4": [2.48, 8.18, 9.56], "O5": [7.06, 0.1, 5.81], "O6": [9.34, 9.24, 10.44], "O7": [0.48, 2.34, 2.52], "O8": [8.64, 2.74, 4.87], "O9": [9.69, 10.28, 5.7], "O10": [10.11, 0.92, 4.14], "O11": [2.57, 9.88, 7.36], "O12": [8.84, 8.46, 7.78], "O13": [8.07, 4.98, 10.7], "O14": [4.33, 8.24, 6.93], "O15": [4.32, 9.82, 9.29], "O16": [4.97, 2.05, 4.67], "O17": [9.86, 8.01, 3.84], "O18": [8.25, 10.81, 8.24], "O19": [2.88, 0.3, 4.16], "O20": [3.62, 3.24, 7.32], "O21": [2.43, 6.11, 8.13], "O22": [8.29, 9.58, 2.93], "O23": [10.29, 6.23, 5.7], "O24": [3.7, 8.66, 4.06], "O25": [3.19, 6.56, 1.28], "O26": [7.42, 1.4, 3.32], "O27": [0.3, 3.58, 5.52], "O28": [8.16, 3.48, 1.76], "O29": [2.38, 2.29, 10.95], "O30": [8.43, 4.74, 6.47], "O31": [6.6, 2.62, 6.76], "O32": [1.12, 6.57, 0.01], "O33": [5.7, 4.17, 8.3], "O34": [7.05, 7.51, 9.61], "O35": [1.03, 5.68, 3.93], "O36": [1.36, 1.11, 6.26], "O37": [6.39, 9.19, 7.71], "O38": [5.96, 7.65, 3.84], "O39": [5.81, 10.2, 2.46], "O40": [5.01, 2.38, 9.98], "O41": [9.69, 2.17, 7.36], "O42": [9.18, 0.67, 1.75], "O43": [7.97, 2.4, 9.58], "O44": [7.0, 10.34, -0.1], "O45": [4.77, 6.48, 9.31], "O46": [5.75, 0.61, 8.55], "O47": [2.72, 3.16, 4.46], "O48": [0.59, 8.34, 7.14], "O49": [8.39, 5.83, 3.86], "O50": [1.73, 4.38, 1.92], "O51": [5.93, 4.85, 0.42], "O52": [4.22, 0.58, 0.74], "O53": [0.42, 10.17, 2.49], "O54": [2.4, 7.18, 5.72], "O55": [1.58, -0.3, 0.36], "O56": [0.13, 0.1, 8.54], "O57": [4.55, 3.57, 2.22], "O58": [5.46, 7.79, 1.02], "O59": [10.3, 5.99, 1.4], "O60": [1.02, 9.45, 4.84], "O61": [9.71, 6.04, 8.53], "O62": [3.93, 5.65, 4.1], "O63": [3.25, 9.34, 1.69], "O64": [4.84, 5.87, 6.65], "O65": [3.21, 4.57, 9.9], "O66": [4.19, 0.79, 6.79], "O67": [9.92, 4.03, 3.16], "O68": [1.45, 7.81, 3.03], "O69": [10.62, 3.69, 10.07], "O70": [6.11, 4.32, 4.86], "O71": [7.11, 6.44, 7.26], "O72": [6.73, 1.64, 0.95], "Ti73": [6.8, 1.71, 5.08], "Ti74": [9.37, 1.26, 8.88], "Ti75": [3.12, 1.49, 5.43], "Ti76": [2.88, 6.72, -0.52], "Ti77": [1.0, 2.9, 0.78], "Ti78": [0.69, 7.38, 4.84], "Ti79": [9.46, 4.66, 4.98], "Ti80": [4.55, 10.14, 7.52], "Ti81": [5.34, 11.38, 10.14], "Ti82": [0.75, 10.3, 6.89], "Ti83": [3.88, 4.9, 8.06], "Ti84": [4.17, 7.09, 5.09], "Ti85": [10.0, 9.93, 3.7], "Ti86": [7.85, 7.73, 3.62], "Ti87": [5.73, 7.37, 8.01], "Ti88": [4.15, 3.65, 0.41], "Ti89": [9.19, 2.19, 3.0], "Ti90": [4.51, 3.84, 3.96], "Ti91": [1.5, 6.31, 1.97], "Ti92": [8.02, 9.75, 6.44], "Ti93": [6.54, 4.63, 6.6], "Ti94": [3.15, 10.07, -0.01], "Ti95": [9.02, 6.75, 7.08], "Ti96": [10.62, 10.78, 0.53], "Ti97": [1.13, 3.84, 3.64], "Ti98": [7.22, 3.37, 0.14], "Ti99": [9.9, 5.3, 10.18], "Ti100": [4.94, 8.68, 2.54], "Ti101": [7.38, 0.04, 2.01], "Ti102": [5.18, 2.3, 7.91], "Ti103": [2.29, 7.95, 7.55], "Ti104": [6.54, 6.63, 0.21], "Ti105": [2.18, 9.62, 3.31], "Ti106": [7.88, 9.18, 9.34], "Ti107": [8.73, 5.3, 2.02], "Y108": [10.45, 1.89, 5.76]}}, "gap_in_hse06_ev": 4.27, "gap_in_r2scan_ev": 3.01, "levels": [{"charges": "0/−1", "above_valence_edge_in_hse06_ev": 1.28, "below_conduction_edge_in_hse06_ev": 2.99, "above_valence_edge_in_r2scan_ev": 0.5, "notes_on_hse06": ["Here the spin changes on the atoms beside the Y, and hardly on the Y itself."]}], "vertical_levels": [{"from_charge": "0", "to_charge": "−1", "above_valence_edge_in_hse06_ev": 2.9, "below_conduction_edge_in_hse06_ev": 1.37}], "states_in_hse06": [{"charge": "0", "unpaired_electrons": 1, "carriers": "on or beside the defect", "lowest_of_the_charges_tried_at_fermi_levels": "below 1.28 eV", "formation_energy_in_r2scan_ev": 1.02, "bonds_of_the_added_Y": "O at 2.12, O at 2.20, O at 2.22, O at 2.27, O at 2.41, O at 2.42, O at 2.45 Å", "atoms_with_most_spin": [{"atom": "O56", "spin": 0.87, "from_the_added_atom_angstrom": 2.4, "bonds": "Ti at 1.89, Y at 2.42 Å"}, {"atom": "O9", "spin": 0.11, "from_the_added_atom_angstrom": 2.5, "bonds": "Ti at 1.92, Ti at 2.08, Ti at 2.17, Y at 2.45 Å"}], "other_minima": [{"uncorrected_energy_over_this_in_hse06_ev": 0.09, "unpaired_electrons": 1}, {"uncorrected_energy_over_this_in_hse06_ev": 0.21, "unpaired_electrons": 1, "carriers": "some trapped elsewhere in the film"}, {"uncorrected_energy_over_this_in_hse06_ev": 0.56, "unpaired_electrons": 1, "carriers": "some trapped elsewhere in the film"}], "unpaired_electrons_tried_in_either_method": [1], "starts": {"HSE06": 5, "r²SCAN": 13}, "largest_force_ev_per_angstrom": 0.026, "relaxed_positions_of_atoms_that_moved_over_0.15_angstrom": {"O2": [7.81, 8.47, 5.37], "O5": [7.35, 0.34, 5.93], "O9": [9.83, 10.29, 5.76], "O19": [2.9, 0.25, 3.76], "O20": [3.94, 3.19, 7.6], "O28": [8.0, 3.54, 1.91], "O31": [6.65, 2.77, 6.81], "O33": [5.9, 4.44, 8.42], "O36": [1.71, 0.91, 6.14], "O40": [4.89, 2.47, 10.21], "O41": [9.5, 2.5, 7.85], "O43": [7.43, 2.46, 9.65], "O46": [5.42, 0.74, 8.53], "O48": [0.72, 8.28, 6.95], "O51": [5.83, 4.94, 0.55], "O55": [1.49, -0.4, 0.23], "O56": [0.16, 0.24, 8.16], "O63": [3.26, 9.26, 1.57], "O66": [4.31, 0.07, 6.23], "O69": [10.34, 3.66, 10.28], "O71": [7.09, 6.58, 7.13], "O72": [6.54, 1.61, 1.09], "Ti73": [6.91, 1.85, 5.13], "Ti74": [9.0, 1.57, 9.16], "Ti75": [3.3, 1.2, 5.17], "Ti82": [1.03, 10.18, 6.6], "Ti83": [4.01, 4.99, 8.13], "Ti88": [3.92, 3.69, 0.51], "Ti98": [6.92, 3.41, 0.44], "Ti102": [5.52, 2.6, 8.24], "Ti105": [2.21, 9.52, 3.13], "Y108": [10.42, 1.72, 6.11]}}, {"charge": "−1", "unpaired_electrons": 0, "lowest_of_the_charges_tried_at_fermi_levels": "above 1.28 eV", "formation_energy_in_r2scan_ev": 1.52, "correction_included_in_hse06_ev": -0.04, "bonds_of_the_added_Y": "O at 2.11, O at 2.20, O at 2.22, O at 2.25, O at 2.36, O at 2.43, O at 2.55 Å", "other_minima": [{"uncorrected_energy_over_this_in_hse06_ev": 0.06, "unpaired_electrons": 0}], "unpaired_electrons_tried_in_either_method": [0], "starts": {"HSE06": 3, "r²SCAN": 10}, "largest_force_ev_per_angstrom": 0.025, "relaxed_positions_of_atoms_that_moved_over_0.15_angstrom": {"O5": [7.3, 0.28, 5.9], "O11": [2.6, 9.87, 7.56], "O19": [2.92, 0.25, 3.78], "O20": [3.89, 3.19, 7.54], "O28": [8.04, 3.51, 1.89], "O33": [5.88, 4.37, 8.43], "O36": [1.69, 0.9, 6.13], "O40": [4.98, 2.46, 10.17], "O41": [9.46, 2.54, 7.79], "O43": [7.63, 2.33, 9.69], "O46": [5.43, 0.72, 8.52], "O48": [0.64, 8.41, 7.27], "O56": [0.17, 0.43, 8.2], "O66": [4.3, 0.09, 6.25], "O69": [10.5, 3.66, 10.2], "O72": [6.58, 1.6, 1.09], "Ti74": [9.19, 1.44, 9.04], "Ti75": [3.28, 1.21, 5.2], "Ti82": [0.9, 10.31, 6.85], "Ti83": [3.99, 5.0, 8.15], "Ti98": [7.06, 3.37, 0.35], "Ti102": [5.45, 2.57, 8.17], "Y108": [10.44, 1.75, 6.09]}}]}